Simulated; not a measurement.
{"formula": "HoCo3B2", "space_group": "P6/mmm", "property": "orbital make-up of the electronic states", "method": {"name": "r²SCAN, with Löwdin's projections of the states", "program": "our DFT code", "known_error": "In our tests on 61 crystals, our DFT code and VASP agreed within 0.05 eV on a centre and 1 point on a share nine times in ten, but another choice of orbitals often changes a share by 10 to 60% of itself, and typically moves a centre by 0.1 eV, or by 0.3 for an early metal's d and 0.7 for a metal's p."}, "notes": ["Our DFT code projects the states on free atoms' orbitals, made orthogonal by Löwdin's method, and our own script averages over energy, so counts and shares are approximate.", "A shell's centre is the mean energy of the middle 80% of its filled states, over all its element's atoms, and its marks are the means around their 10% and 90% points. Its count includes its share of the bonds, so a formally empty shell has one too.", "Energies are from the Fermi level, and states are counted down to −12 eV, or −17 for Ho 5d and B 2p. A shell may have gaps between its marks, so its centre is a mean and needn't be a level. Weight in a distant band can pull a mark far out, and the centre too.", "Densities of states are of both spins, and are converged to about 5%, except beside narrow peaks and in dips. Those at the Fermi level are averaged over about 0.1 eV, so beside a steep edge they take in its tail.", "The rest of the states lies in shells that aren't named, such as most elements' outer s, or in no orbital, as between the atoms. Most metals' empty p shells aren't projected on, so their neighbours' counts and shares take in part of that weight.", "The d shell of Ho is wide enough to take in part of the neighbours' states, so its weight in the filled states and at the Fermi level can be too high.", "The remaining notes are on the crystal's structure and ground state.", "Ho is calculated as trivalent, with its 4f electrons held in the core, so their moment and levels are left out. Its PAW file is pslibrary's, regenerated with an added f projector that was set by agreement with VASP.", "r²SCAN puts the magnetic metals Cr, Fe and Co too low in energy beside many of their compounds, so one that has been made can seem unstable, most of all where that element is among its competing phases.", "r²SCAN can give a metal moments that are too large, or that the real one lacks, and can choose the wrong order."], "values": {"filled_shells": {"Ho 5d": {"electrons_per_atom": 2.3, "centre_eV": -2.91, "lower_mark_eV": -7.6, "upper_mark_eV": -0.7}, "Co 3d": {"electrons_per_atom": 7.8, "centre_eV": -2.16, "lower_mark_eV": -4.4, "upper_mark_eV": -0.7}, "B 2p": {"electrons_per_atom": 2.6, "centre_eV": -3.95, "lower_mark_eV": -6.6, "upper_mark_eV": -1.4}}, "states_at_the_fermi_level_per_eV_per_atom": 0.32, "mean_states_per_eV_per_atom_in_ranges_from_the_fermi_level": {"−1.5 to 0 eV": 1.16, "−0.3 to 0 eV": 0.42, "0 to 0.3 eV": 0.21, "0 to 1.5 eV": 0.48}, "shares_at_the_fermi_level_percent": {"Co 3d": 63, "B 2p": 19, "Ho 5d": 10, "the rest": 9}, "states_at_the_fermi_level_per_eV_per_atom_of_its_element": {"Ho 5d": 0.19, "Co 3d": 0.4, "B 2p": 0.18}}, "structure": {"cell": {"a": 5.008, "c": 2.935}, "sites": [["Ho", "1a", 0, 0, 0], ["Co", "3g", 0.5, 0, 0.5], ["B", "2c", "1/3", "2/3", 0]], "relaxed_in": "r²SCAN", "starting_structure": "a measured one from the Crystallography Open Database"}, "ground_state": {"method": "r²SCAN", "program": "our DFT code", "energy_above_hull_meV_per_atom": 15, "magnetic_order_without_4f_moments": "antiferromagnetic"}, "notes_on_the_results": {"notes": ["Within 1.5 eV of the Fermi level the density of states, per eV and atom and averaged over about 0.1 eV, is highest (1.94) at −1.40 eV. It stays above half of that from −1.93 to −0.68 eV, which reaches beyond those 1.5 eV. Within 1.5 eV of the Fermi level it is lowest (0.16) at +0.25 eV."]}, "run_times": {"this_property": ["Our DFT code, r²SCAN single point with density of states (12 atoms, 336 k-points, 2,288-point k-mesh for the density of states, spin-polarised): 61 s on 16 vCPUs (AMD EPYC)."]}}